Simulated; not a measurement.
{"formula": "P4ON6", "space_group": "Pnnm", "property": "refractive index and optical absorption", "method": {"name": "r²SCAN by independent particles, moved to HSE06's gap, without excitons, local fields, phonons or spin–orbit coupling", "program": "dft", "known_error": "In our tests on 54 crystals with direct gaps over 1.2 eV, it missed the refractive index measured below the gap by 3% on average, while Abbe numbers were about a quarter too high, and absorption near the edge was often only half the measured."}, "notes": ["The onsets share the error of HSE06's gap. In our tests on 19 crystals other than halides to which it gave over 6 eV, HSE06 missed the measured gap, mostly an edge of absorption, by 0.65 eV on average, and was usually too narrow.", "Coordinates of k are in the reciprocal axes of the conventional cell.", "The remaining notes are on the crystal's structure and ground state.", "The gap in r²SCAN is typically 20 to 30% too narrow, by our tests."], "values": {"refractive_index_at_long_wavelengths": 1.81, "electronic_permittivity": 3.28, "refractive_index_at_589_nm": 1.84, "refractive_index_at_589_nm_by_polarisation": {"along a": 1.81, "along b": 1.79, "along c": 1.9}, "birefringence_at_long_wavelengths": 0.104, "birefringence_at_589_nm": 0.11, "abbe_number": 47, "onset_of_direct_absorption_at_1_per_μm_eV": 6.34, "onset_above_band_gap_eV": 0.32, "onset_of_direct_absorption_at_10_per_μm_eV": 6.42, "direct_absorption_at_589_nm_per_μm": 0, "efficiency_of_an_ideal_solar_cell_0.5_μm_thick_by_direct_absorption_percent": 0.0}, "structure": {"cell": {"a": 6.115, "b": 6.859, "c": 6.839}, "sites": [["P", "4e", 0, 0, 0.1859], ["P", "4g", 0.2057, 0.36, 0], ["O", "2c", 0, 0.5, 0], ["N", "4g", 0.1022, 0.137, 0], ["N", "8h", 0.1754, 0.8794, 0.2987]], "relaxed_in": "r²SCAN", "starting_structure": "a calculated one from the Materials Project"}, "ground_state": {"method": "r²SCAN", "program": "dft", "energy_above_hull_meV_per_atom": 0, "magnetic_order": "none"}, "notes_on_the_results": {"notes": ["Every transition is moved up by 0.92 eV, which makes the least direct gap 6.34 eV, as in HSE06. The band gap in HSE06 is 6.02 eV, and without phonons nothing is absorbed between the two.", "The transition across r²SCAN's least direct gap, at a point near k = (0.42, 0.37, 0.03), is weak: its Kane energy 2|p|²/m is 0.81 eV, as a mean over polarisations (0.60 along a, 0.42 along b and 1.4 along c). That is summed over the 2 transitions within about 0.03 eV of the lowest. The first transition at that point whose mean Kane energy is 1 eV or more lies 0.05 eV higher. But absorption is strong just above that gap, so the transition across the least direct gap doesn't describe the edge.", "Up to 13 eV, the mean ε₂, smoothed, has peaks of 2.5 at 7.1 eV, 4.0 at 8.3 eV and 3.9 at 9.8 eV."]}, "run_times": {"this_property": ["HSE06 single point with band energies (22 atoms, 3×3×3 k-mesh, bands at 7 k-points): 47 s on 16 vCPUs (AMD EPYC).", "r²SCAN single point with independent-particle optics, 2 runs (22 atoms, 54 k-points): 18 s (1 k-point for the optics, 41 empty bands) and 4.4 min (64 empty bands) on 4 vCPUs (Intel Xeon).", "Together these used 31 vCPU-minutes."]}}